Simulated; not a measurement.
{"material": "amorphous SiO₂/largely crystalline HfO₂ with an oxide layer of 75% Ce and 25% Nb", "family": "dipole layers between amorphous silica and largely crystalline hafnia", "design": {"dopant": "Nb", "codopant": "Ce", "share": 75}, "added_cations_1e14_per_cm2": {"Ce": 5.44, "Nb": 1.81}, "method": "Learned potentials made this structure. NEP89 quenched the two films, and PET-MAD relaxed them, and then, with every mass set to 25 u, melted the middle of the stack at 5000 K, held it at 3200 K for 4.5 ps, cooled it to 1400 K in 9 ps and then to 100 K, and relaxed it. r²SCAN at 500 eV (PAW, Γ point, dipole correction) then relaxed it for up to 12 steps, towards 0.12 eV/Å. Atoms tagged 0 stayed where the potentials put them, and those tagged 2 moved as one body. The undoped stacks' and crystalline oxides' values were calculated beforehand in the DFT code, with the same PAW files. A threshold shift is the vacuum step of a blank, which is the same stack with a layer of HfO₂, less this stack's.", "check_against_measurements": "This method missed its check: for six elements, differences between mean shifts were 0.32 V off, where 0.25 was allowed and predicting no change gives 0.44. That supports a large change's direction, and not its size. The other quantities are unchecked. No measured shift was compared for Ce. No measured shift was compared for Nb.", "limits": "There is no silicon channel, gate metal or fixed charge, and the layer was put at the interface by hand. The potentials have no explicit long-range electrostatics. PET-MAD's energies favour large dipoles more than r²SCAN's do, so it probably exaggerates differences between layers. The slab's free faces can set its gap. The melt's height is fixed by an assumed volume for each oxide, which the added thickness mostly repeats.", "note": "This is one small glass. Its step scatters from glass to glass by 0.6 to 1.2 V, depending on the layer, so only the mean of many is a prediction. A state's shares are as the DFT code divides it among the atoms, and another division would give other shares.", "zero_of_the_shifts": "The blank only adds HfO₂ to HfO₂, which should shift nothing, yet its vacuum step lies 0.26 ± 0.05 V from that of the stack with no layer, for an unknown cause. So the zero of these shifts is unsure by about that much, and those from the blank were mostly more negative than the measured ones.", "threshold_shift_of_all_cells_V": {"mean": -0.548, "standard_error": 0.058, "cells": 121, "mean_from_the_stack_with_no_layer": -0.285}, "r2SCAN": {"vacuum_step_hafnia_less_silica_eV": -1.386, "slab_gap_eV": 1.885, "highest_filled_state_shares": {"O": 0.89, "Si": 0.01, "Hf": 0.01, "Ce": 0.08, "Nb": 0.01}, "lowest_empty_state_shares": {"O": 0.05, "Si": 0.0, "Hf": 0.0, "Ce": 0.95, "Nb": 0.0}, "threshold_shift_V": -0.274, "largest_force_left_eV_per_angstrom": 0.058, "dopants": {"Ce": {"effective_coordination_number": 5.32, "oxygen_bond_angstrom": 2.246, "share_of_its_oxygens_on_Si": 0.11, "share_of_its_oxygens_on_Hf": 0.75}, "Nb": {"effective_coordination_number": 4.68, "oxygen_bond_angstrom": 1.904, "share_of_its_oxygens_on_Si": 0.0, "share_of_its_oxygens_on_Hf": 0.8}}, "Si_O_Si_bridges": 45, "oxygens_on_one_Si": 6, "O_O_bonds": 0}, "structure_from_the_learned_potentials": {"cell_angstrom": [10.5, 10.5, 30.0], "elements": "O O O O O O Si O O O O Si O Si O O O O O O Si Si O O O Si O O Si Si O O Si O O O Si Si O O O Si O Si O Si O O O O O Si Si Si O O Si Si O Si O Si O Si O O O Si O O O Si O Hf Hf O O Hf O Hf Hf O O Hf O O Hf O O O O O Hf Hf Hf O O O O O O Hf O Hf O O O Hf O Hf O Hf Hf Hf O O Hf O O O O O O Hf O O O O O O O O Hf O O O Hf Hf O O Hf Hf O O O O O O Ce Ce O Nb Ce O Ce O Ce O O O Ce Nb O O O O O O O", "tags": "0111001010010010101010111001010000101100101101000110011100100100110111011222112211222222211111112221222212221112211111212111122211211221212221111111111111111111111111111", "positions_angstrom": [[5.513, 0.102, 5.71], [9.777, 0.986, 10.237], [5.032, 5.905, 12.9], [6.099, 7.029, 10.576], [1.048, 9.253, 6.474], [4.401, 6.578, 8.599], [4.346, 3.5, 9.806], [0.268, 1.223, 5.669], [8.214, 0.071, 12.002], [9.171, 1.807, 7.656], [7.974, 6.078, 5.541], [3.203, 2.381, 12.023], [6.774, 4.021, 6.52], [9.333, 6.546, 8.283], [2.913, 1.042, 12.908], [2.059, 8.61, 8.788], [5.811, 1.281, 12.605], [5.366, 3.629, 8.601], [9.185, 6.607, 9.926], [2.837, 3.448, 9.161], [5.083, 7.699, 9.534], [8.251, 4.642, 6.32], [4.896, 4.698, 10.754], [0.596, 0.6, 15.512], [1.771, 7.727, 16.568], [6.03, 10.327, 8.725], [4.247, 4.987, 6.557], [6.308, 0.089, 10.268], [10.263, 1.562, 8.808], [2.39, 8.602, 10.337], [8.074, 7.434, 7.728], [4.642, 2.486, 6.302], [9.298, 1.867, 6.035], [9.106, 3.44, 5.598], [7.496, 5.351, 11.714], [2.879, 0.58, 6.21], [6.59, 0.085, 11.867], [1.179, 6.091, 11.693], [4.71, 0.629, 8.184], [7.489, 8.835, 5.614], [4.324, 10.455, 18.829], [4.408, 0.924, 6.594], [1.453, 7.596, 11.18], [1.858, 10.346, 12.454], [7.22, 0.104, 7.671], [3.678, 5.131, 13.39], [5.75, 8.758, 8.487], [9.016, 5.047, 7.709], [2.831, 7.26, 6.653], [1.422, 5.167, 10.396], [2.152, 10.087, 10.901], [1.318, 0.357, 6.59], [1.547, 7.996, 7.38], [1.495, 3.606, 10.032], [1.734, 2.754, 11.41], [0.243, 3.08, 9.212], [7.268, 7.373, 6.295], [4.265, 6.544, 6.977], [6.141, 9.368, 12.856], [5.257, 3.793, 6.988], [1.049, 0.831, 8.127], [5.915, 5.71, 11.514], [5.643, 7.14, 6.334], [7.098, 10.354, 6.059], [4.239, 2.208, 10.788], [3.96, 8.322, 10.511], [0.276, 7.023, 7.663], [9.547, 0.978, 11.868], [9.093, 2.834, 16.541], [9.439, 2.255, 12.845], [8.124, 0.929, 5.397], [8.769, 6.42, 11.543], [7.926, 7.415, 16.763], [0.452, 1.916, 24.172], [0.453, 7.171, 24.17], [5.705, 3.069, 24.594], [0.221, 4.712, 18.829], [1.606, 4.723, 15.784], [9.206, 8.321, 24.595], [9.203, 9.756, 23.066], [1.76, 3.217, 19.297], [9.071, 10.186, 20.951], [2.197, 8.318, 24.596], [7.452, 7.172, 24.175], [7.452, 0.667, 22.586], [3.952, 0.667, 22.584], [2.203, 4.505, 23.073], [5.703, 8.32, 24.603], [9.203, 5.878, 24.544], [5.88, 4.855, 20.916], [4.838, 5.294, 18.489], [5.822, 9.867, 20.94], [3.789, 1.084, 20.485], [9.627, 1.882, 14.858], [7.357, 0.754, 20.485], [10.346, 2.273, 19.304], [7.456, 3.393, 22.779], [3.952, 5.918, 22.588], [0.456, 5.91, 22.591], [6.532, 7.35, 19.515], [0.454, 3.384, 22.781], [3.952, 7.169, 24.175], [5.7, 0.629, 24.54], [2.201, 9.754, 23.065], [5.117, 8.109, 17.484], [0.452, 8.634, 22.772], [2.205, 5.876, 24.545], [5.704, 4.509, 23.069], [6.085, 5.281, 15.867], [5.794, 3.474, 19.355], [3.828, 2.95, 19.45], [5.702, 9.757, 23.071], [9.206, 4.507, 23.072], [9.056, 3.508, 18.363], [9.192, 4.72, 20.987], [7.702, 2.482, 19.455], [1.362, 9.201, 15.257], [5.657, 1.93, 20.74], [2.2, 3.066, 24.602], [3.73, 3.562, 12.972], [3.953, 3.392, 22.784], [1.816, 6.98, 19.442], [4.081, 8.117, 19.9], [0.379, 5.944, 20.419], [7.539, 5.006, 18.653], [9.201, 0.626, 24.539], [3.953, 8.64, 22.786], [0.452, 0.66, 22.587], [3.904, 2.18, 15.566], [5.912, 2.899, 17.437], [7.451, 5.919, 22.591], [0.504, 9.291, 18.402], [7.705, 6.033, 20.479], [9.203, 3.068, 24.598], [5.701, 5.878, 24.543], [2.082, 4.699, 20.845], [7.453, 1.923, 24.168], [6.295, 6.443, 17.442], [7.452, 8.64, 22.784], [2.201, 0.624, 24.537], [3.952, 1.919, 24.169], [2.158, 1.628, 16.398], [2.319, 9.919, 20.807], [9.329, 7.087, 19.829], [1.996, 1.95, 20.857], [10.467, 5.655, 16.242], [8.5, 0.27, 14.733], [9.994, 8.48, 15.345], [7.956, 8.824, 14.315], [2.598, 8.902, 18.322], [7.214, 10.178, 18.775], [5.722, 9.108, 19.023], [5.114, 0.414, 14.452], [2.209, 3.662, 17.299], [0.474, 0.355, 20.156], [6.151, 9.617, 15.462], [9.978, 7.406, 17.323], [6.434, 2.534, 14.792], [3.523, 5.051, 15.005], [2.22, 9.158, 13.476], [3.877, 6.124, 20.212], [5.373, 3.51, 15.811], [2.899, 10.197, 16.196], [8.436, 7.685, 12.487], [1.992, 1.232, 18.344], [2.239, 5.757, 12.9], [1.028, 3.032, 15.032], [0.282, 0.146, 12.575], [10.172, 5.831, 12.194]]}, "structure_after_r2SCAN": {"cell_angstrom": [10.5, 10.5, 30.0], "elements": "O O O O O O Si O O O O Si O Si O O O O O O Si Si O O O Si O O Si Si O O Si O O O Si Si O O O Si O Si O Si O O O O O Si Si Si O O Si Si O Si O Si O Si O O O Si O O O Si O Hf Hf O O Hf O Hf Hf O O Hf O O Hf O O O O O Hf Hf Hf O O O O O O Hf O Hf O O O Hf O Hf O Hf Hf Hf O O Hf O O O O O O Hf O O O O O O O O Hf O O O Hf Hf O O Hf Hf O O O O O O Ce Ce O Nb Ce O Ce O Ce O O O Ce Nb O O O O O O O", "tags": "0111001010010010101010111001010000101100101101000110011100100100110111011222112211222222211111112221222212221112211111212111122211211221212221111111111111111111111111111", "positions_angstrom": [[5.513, 0.102, 5.71], [9.802, 0.962, 10.23], [5.068, 5.937, 12.885], [6.125, 7.032, 10.554], [1.048, 9.253, 6.474], [4.401, 6.578, 8.599], [4.346, 3.516, 9.804], [0.268, 1.223, 5.669], [8.298, 0.007, 11.992], [9.171, 1.807, 7.656], [7.974, 6.078, 5.541], [3.228, 2.448, 12.043], [6.774, 4.021, 6.52], [9.333, 6.546, 8.283], [2.965, 1.088, 12.905], [2.059, 8.61, 8.788], [5.994, 1.361, 12.562], [5.366, 3.629, 8.601], [9.195, 6.601, 9.917], [2.837, 3.448, 9.161], [5.086, 7.697, 9.531], [8.251, 4.642, 6.32], [4.882, 4.729, 10.744], [0.641, 0.652, 15.495], [1.816, 7.767, 16.501], [6.03, 10.327, 8.725], [4.247, 4.987, 6.557], [6.355, 0.096, 10.255], [10.263, 1.562, 8.808], [2.399, 8.621, 10.333], [8.074, 7.434, 7.728], [4.642, 2.486, 6.302], [9.298, 1.867, 6.035], [9.106, 3.44, 5.598], [7.51, 5.32, 11.683], [2.879, 0.58, 6.21], [6.679, 0.095, 11.842], [1.184, 6.112, 11.629], [4.71, 0.629, 8.184], [7.489, 8.835, 5.614], [4.433, 10.532, 18.754], [4.408, 0.924, 6.594], [1.427, 7.641, 11.17], [1.927, 10.386, 12.437], [7.22, 0.104, 7.671], [3.7, 5.18, 13.361], [5.75, 8.758, 8.487], [9.016, 5.047, 7.709], [2.831, 7.26, 6.653], [1.402, 5.219, 10.306], [2.206, 10.121, 10.883], [1.318, 0.357, 6.59], [1.547, 7.996, 7.38], [1.496, 3.638, 10.024], [1.766, 2.867, 11.447], [0.245, 3.073, 9.232], [7.268, 7.373, 6.295], [4.265, 6.544, 6.977], [6.173, 9.415, 12.837], [5.257, 3.793, 6.988], [1.049, 0.831, 8.127], [5.937, 5.717, 11.493], [5.643, 7.14, 6.334], [7.098, 10.354, 6.059], [4.253, 2.24, 10.807], [3.961, 8.301, 10.518], [0.276, 7.023, 7.663], [9.591, 0.974, 11.858], [9.18, 2.881, 16.511], [9.451, 2.271, 12.799], [8.124, 0.929, 5.397], [8.783, 6.396, 11.524], [7.977, 7.492, 16.671], [0.556, 2.0, 24.103], [0.556, 7.255, 24.101], [5.809, 3.153, 24.524], [0.332, 4.8, 18.783], [1.612, 4.766, 15.749], [9.31, 8.404, 24.526], [9.307, 9.84, 22.997], [1.854, 3.292, 19.255], [9.166, 10.282, 20.879], [2.301, 8.402, 24.527], [7.556, 7.256, 24.106], [7.556, 0.751, 22.516], [4.056, 0.75, 22.514], [2.306, 4.589, 23.004], [5.807, 8.404, 24.534], [9.307, 5.962, 24.474], [5.982, 4.936, 20.843], [4.918, 5.368, 18.45], [5.935, 9.934, 20.868], [3.882, 1.154, 20.414], [9.67, 1.922, 14.818], [7.452, 0.83, 20.413], [10.453, 2.349, 19.221], [7.56, 3.477, 22.71], [4.056, 6.002, 22.519], [0.559, 5.993, 22.522], [6.651, 7.442, 19.457], [0.558, 3.468, 22.712], [4.056, 7.253, 24.106], [5.803, 0.713, 24.471], [2.305, 9.838, 22.996], [5.17, 8.16, 17.454], [0.556, 8.717, 22.703], [2.309, 5.96, 24.476], [5.808, 4.593, 23.0], [6.085, 5.397, 15.806], [5.878, 3.535, 19.296], [3.919, 3.013, 19.374], [5.806, 9.841, 23.002], [9.31, 4.591, 23.003], [9.161, 3.591, 18.312], [9.299, 4.812, 20.916], [7.8, 2.571, 19.403], [1.413, 9.26, 15.213], [5.749, 1.996, 20.671], [2.304, 3.15, 24.532], [3.803, 3.593, 13.012], [4.057, 3.476, 22.715], [1.93, 7.053, 19.39], [4.181, 8.206, 19.848], [0.489, 6.03, 20.363], [7.644, 5.102, 18.574], [9.305, 0.71, 24.47], [4.057, 8.724, 22.717], [0.556, 0.744, 22.518], [3.972, 2.236, 15.554], [5.992, 2.986, 17.373], [7.555, 6.003, 22.522], [0.597, 9.346, 18.338], [7.803, 6.107, 20.41], [9.307, 3.152, 24.529], [5.804, 5.962, 24.474], [2.19, 4.782, 20.784], [7.557, 2.007, 24.099], [6.368, 6.51, 17.39], [7.556, 8.724, 22.715], [2.305, 0.708, 24.468], [4.055, 2.003, 24.1], [2.216, 1.673, 16.365], [2.435, 9.994, 20.738], [9.438, 7.157, 19.744], [2.094, 2.027, 20.812], [10.468, 5.686, 16.223], [8.515, 0.346, 14.706], [10.039, 8.555, 15.298], [7.998, 8.838, 14.302], [2.713, 8.961, 18.244], [7.311, 10.267, 18.687], [5.827, 9.191, 18.964], [5.277, 0.539, 14.418], [2.249, 3.692, 17.241], [0.577, 0.423, 20.085], [6.222, 9.645, 15.422], [10.032, 7.484, 17.284], [6.483, 2.675, 14.743], [3.515, 5.149, 14.975], [2.278, 9.184, 13.442], [3.98, 6.213, 20.176], [5.4, 3.613, 15.766], [2.941, 10.246, 16.162], [8.44, 7.656, 12.458], [2.099, 1.268, 18.313], [2.282, 5.762, 12.792], [1.083, 3.082, 14.97], [0.352, 0.19, 12.578], [10.196, 5.818, 12.172]]}, "run_times": ["melt and quench of 2 cells with the learned potential PET-MAD, 64 runs (169 atoms): 2,095 to 5,695 s each on 4 vCPUs (AMD EPYC, Intel Xeon).", "r²SCAN relaxation, 127 runs (169 atoms): 546 to 6,864 s each on 16 vCPUs (AMD EPYC, Intel Xeon).", "HSE06 single point, 4 runs (169 atoms): 672 to 1,962 s each on 16 vCPUs (AMD EPYC, Intel Xeon).", "r²SCAN relaxation, with no result as it passed its time limit: 21,604 s on 16 vCPUs (Intel Xeon)."]}